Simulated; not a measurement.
{"formula": "Y3Ni2In3", "space_group": "P-62m", "property": "electric field gradients and quadrupole couplings", "method": {"name": "r²SCAN", "program": "our DFT code", "known_error": "In our tests on 74 crystals, 83 quadrupole couplings of various elements lay typically 10% from the measured ones, and within 25% four times in five, though small ones can be far off."}, "notes": ["The gradients are for atoms at rest. Vzz is the tensor's principal value of largest size. A coupling is the size of eQVzz/h, for the isotope's tabulated quadrupole moment Q (Stone, IAEA, INDC(NDS)-0833, 2021).", "Spin–orbit coupling is left out, which can move the gradients at and beside In. In our tests it moved some heavy elements' by next to nothing, and Bi's in Bi₂Se₃ by over half.", "The gradient at Ni is less sure than the known error says. In our repeats of gradients over 0.3 × 10²¹ V/m² that passed our other checks, our DFT code's and VASP's sizes differed by over a quarter at 17 of 48 sites of Ni and 12 of 44 of Ir, against 4% of all others."], "caution": "Some of these results are doubtful; see the notes after them.", "structure": {"cell": {"a": 7.466, "c": 3.646}, "sites": [["Y", "3f", 0.4199, 0, 0], ["Ni", "2d", "1/3", "2/3", 0.5], ["In", "3g", 0.7617, 0, 0.5]], "relaxed_in": "r²SCAN", "starting_structure": "a calculated one from the Alexandria database"}, "values": {"sites": {"Y": {"Vzz_1e21_V_per_m2": 4.17, "asymmetry": 0.16}, "Ni": {"Vzz_1e21_V_per_m2": 6.15, "asymmetry": 0.0, "isotope": "61Ni", "quadrupole_coupling_size_MHz": 24.1, "highest_NQR_line_MHz": 12.0}, "In": {"Vzz_1e21_V_per_m2": -11.1, "asymmetry": 0.42, "Vzz_axis": "at right angles to c", "isotope": "115In", "quadrupole_coupling_size_MHz": 208, "highest_NQR_line_MHz": 34.2}}}, "ground_state": {"method": "r²SCAN", "program": "our DFT code", "energy_above_hull_meV_per_atom": 48, "magnetic_order": "none"}, "notes_on_the_results": {"notes": ["By Löwdin's projections, In's p orbital along the axis of Vzz holds 0.92 electrons, and the two across it 0.73 each on average. These counts move charge from anions to cations, so they compare only between sites with like neighbours, and to about 0.03 electron. In our tests an imbalance of under 0.2 electron followed the gradient poorly.", "At Y and Ni, a coarser mesh of k-points may change the gradient by up to a quarter, or by 0.04 × 10²¹ V/m² where it is small."]}, "run_times": {"this_property": ["Our DFT code, r²SCAN single point with electric field gradients (8 atoms, 2,662 k-points): 20 s on 16 vCPUs (AMD EPYC).", "Our DFT code, r²SCAN single point with electric field gradients (8 atoms, 1,458 k-points): 40 s on 4 vCPUs (AMD EPYC).", "Our DFT code, r²SCAN single point (8 atoms, 686 k-points): 30 s on 4 vCPUs (AMD EPYC).", "Together these used 10 vCPU-minutes."]}}